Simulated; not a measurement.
{"series": "Responses to fields and strains: Al0.75Sc0.25N with 6 X on cation sites and 2 anion vacancies, in a cell of 48 formula units, stress-free", "what_changes": "the element X", "about": "These values are gathered from the members' own records, and the series may have further members that aren't given here. A pair of members is compared in the methods that have both. The methods disagree on it if two put it in opposite orders, each by more than any stated margin, and it's otherwise too close to tell if one is within that margin. Signs are counted likewise. A percentage is null where the mean size is within the margin. Agreement between methods doesn't show that they're right.", "quantities": [{"quantity": "the wurtzite phase's static permittivity along c", "methods_and_checks": ["DFT, for one domain at 0 K, from structures that the learned potential PET-MAD proposed. Each functional has its own relaxations. Against measurements, the static permittivity of stress-free cells in r²SCAN+rVV10 had errors of −35 to +15% (9 values) in AlN and its alloys."], "members": [{"member": "Mg", "r²SCAN+rVV10": 13.45, "r²SCAN": 13.34, "PBEsol": 14.54, "LDA": 14.34, "HSE06": 13.28}, {"member": "Ca", "note": "No value in r²SCAN+rVV10. It had 2 of its 24 columns turn over."}, {"member": "Zn", "r²SCAN+rVV10": 13.7, "r²SCAN": 13.58, "PBEsol": 14.88, "LDA": 14.63, "HSE06": 13.28}, {"member": "Be", "r²SCAN+rVV10": 15.23, "PBEsol": 14.63, "LDA": 14.38, "HSE06": 21.43}], "agreement": {"margin": 0.05, "all methods": {"on_each_member's_sign": {"agree": 3, "disagree": 0}, "on_each_pair's_order": {"agree": 0, "disagree": 1, "too_close_to_tell": 2}}, "PBEsol against r²SCAN+rVV10": {"on_each_member's_sign": {"agree": 3, "disagree": 0}, "on_each_pair's_order": {"agree": 2, "disagree": 1}, "mean_difference": 0.557, "mean_absolute_difference_as_percent_of_the_mean_size": 6.8, "mean_absolute_difference_in_changes_between_members_as_percent_of_their_mean_size": 100.0}, "LDA against r²SCAN+rVV10": {"on_each_member's_sign": {"agree": 3, "disagree": 0}, "on_each_pair's_order": {"agree": 1, "disagree": 1, "too_close_to_tell": 1}, "mean_difference": 0.323, "mean_absolute_difference_as_percent_of_the_mean_size": 6.3, "mean_absolute_difference_in_changes_between_members_as_percent_of_their_mean_size": 100.0}, "HSE06 against r²SCAN+rVV10": {"on_each_member's_sign": {"agree": 3, "disagree": 0}, "on_each_pair's_order": {"agree": 2, "disagree": 0, "too_close_to_tell": 1}, "mean_difference": 1.87, "mean_absolute_difference_as_percent_of_the_mean_size": 16.0, "mean_absolute_difference_in_changes_between_members_as_percent_of_their_mean_size": 371.9}, "r²SCAN against r²SCAN+rVV10": {"on_each_member's_sign": {"agree": 2, "disagree": 0}, "on_each_pair's_order": {"agree": 1, "disagree": 0}, "mean_difference": -0.115, "mean_absolute_difference_as_percent_of_the_mean_size": 0.8, "mean_absolute_difference_in_changes_between_members_as_percent_of_their_mean_size": 4.0}}}, {"quantity": "the wurtzite phase's e33, in C/m²", "methods_and_checks": ["DFT, for one domain at 0 K, from structures that the learned potential PET-MAD proposed. Each functional has its own relaxations. Against measurements, the constants e of stress-free cells in r²SCAN+rVV10 had errors of −13 to +24% (14 values) in AlN and its alloys."], "members": [{"member": "Mg", "r²SCAN+rVV10": 2.53, "r²SCAN": 2.45, "PBEsol": 2.68, "LDA": 2.8, "HSE06": 2.54}, {"member": "Ca", "note": "No value in r²SCAN+rVV10. It had 2 of its 24 columns turn over."}, {"member": "Zn", "r²SCAN+rVV10": 2.33, "r²SCAN": 2.2, "PBEsol": 2.54, "LDA": 2.7, "HSE06": 2.28}, {"member": "Be", "r²SCAN+rVV10": 1.83, "PBEsol": 2.41, "LDA": 2.58, "HSE06": -0.2}], "agreement": {"margin": 0.015, "all methods": {"on_each_member's_sign": {"agree": 2, "disagree": 1}, "on_each_pair's_order": {"agree": 3, "disagree": 0}}, "PBEsol against r²SCAN+rVV10": {"on_each_member's_sign": {"agree": 3, "disagree": 0}, "on_each_pair's_order": {"agree": 3, "disagree": 0}, "mean_difference": 0.313, "mean_absolute_difference_as_percent_of_the_mean_size": 14.1, "mean_absolute_difference_in_changes_between_members_as_percent_of_their_mean_size": 61.4}, "LDA against r²SCAN+rVV10": {"on_each_member's_sign": {"agree": 3, "disagree": 0}, "on_each_pair's_order": {"agree": 3, "disagree": 0}, "mean_difference": 0.463, "mean_absolute_difference_as_percent_of_the_mean_size": 20.8, "mean_absolute_difference_in_changes_between_members_as_percent_of_their_mean_size": 68.6}, "HSE06 against r²SCAN+rVV10": {"on_each_member's_sign": {"agree": 2, "disagree": 1}, "on_each_pair's_order": {"agree": 3, "disagree": 0}, "mean_difference": -0.69, "mean_absolute_difference_as_percent_of_the_mean_size": 31.2, "mean_absolute_difference_in_changes_between_members_as_percent_of_their_mean_size": 291.4}, "r²SCAN against r²SCAN+rVV10": {"on_each_member's_sign": {"agree": 2, "disagree": 0}, "on_each_pair's_order": {"agree": 1, "disagree": 0}, "mean_difference": -0.105, "mean_absolute_difference_as_percent_of_the_mean_size": 4.3, "mean_absolute_difference_in_changes_between_members_as_percent_of_their_mean_size": 25.0}}}, {"quantity": "the wurtzite phase's d33 with its plane clamped, in pm/V", "methods_and_checks": ["DFT, for one domain at 0 K, from structures that the learned potential PET-MAD proposed. Each functional has its own relaxations. Against measurements, the constants d of stress-free cells in r²SCAN+rVV10 had errors of −22 to +28% (9 values) in AlN and its alloys."], "members": [{"member": "Mg", "r²SCAN+rVV10": 13.8, "r²SCAN": 13.18, "PBEsol": 16.62, "LDA": 16.97, "HSE06": 13.92}, {"member": "Ca", "note": "No value in r²SCAN+rVV10. It had 2 of its 24 columns turn over."}, {"member": "Zn", "r²SCAN+rVV10": 11.65, "r²SCAN": 10.67, "PBEsol": 14.63, "LDA": 15.36, "HSE06": 11.23}, {"member": "Be", "r²SCAN+rVV10": 9.54, "PBEsol": 13.58, "LDA": 14.32, "HSE06": -1.68}], "agreement": {"margin": 0.05, "all methods": {"on_each_member's_sign": {"agree": 2, "disagree": 1}, "on_each_pair's_order": {"agree": 3, "disagree": 0}}, "PBEsol against r²SCAN+rVV10": {"on_each_member's_sign": {"agree": 3, "disagree": 0}, "on_each_pair's_order": {"agree": 3, "disagree": 0}, "mean_difference": 3.28, "mean_absolute_difference_as_percent_of_the_mean_size": 28.1, "mean_absolute_difference_in_changes_between_members_as_percent_of_their_mean_size": 28.6}, "LDA against r²SCAN+rVV10": {"on_each_member's_sign": {"agree": 3, "disagree": 0}, "on_each_pair's_order": {"agree": 3, "disagree": 0}, "mean_difference": 3.89, "mean_absolute_difference_as_percent_of_the_mean_size": 33.3, "mean_absolute_difference_in_changes_between_members_as_percent_of_their_mean_size": 37.8}, "HSE06 against r²SCAN+rVV10": {"on_each_member's_sign": {"agree": 2, "disagree": 1}, "on_each_pair's_order": {"agree": 3, "disagree": 0}, "mean_difference": -3.84, "mean_absolute_difference_as_percent_of_the_mean_size": 33.6, "mean_absolute_difference_in_changes_between_members_as_percent_of_their_mean_size": 266.2}, "r²SCAN against r²SCAN+rVV10": {"on_each_member's_sign": {"agree": 2, "disagree": 0}, "on_each_pair's_order": {"agree": 1, "disagree": 0}, "mean_difference": -0.8, "mean_absolute_difference_as_percent_of_the_mean_size": 6.3, "mean_absolute_difference_in_changes_between_members_as_percent_of_their_mean_size": 16.7}}}, {"quantity": "the wurtzite phase's thickness coupling kt², in %", "methods_and_checks": ["DFT, for one domain at 0 K, from structures that the learned potential PET-MAD proposed. Each functional has its own relaxations. Against measurements, the coupling of stress-free cells in r²SCAN+rVV10 had errors of −4 to +94% (7 values) in AlN and its alloys."], "members": [{"member": "Mg", "r²SCAN+rVV10": 22.7, "r²SCAN": 21.5, "PBEsol": 25.7, "LDA": 27.2, "HSE06": 23.1}, {"member": "Ca", "note": "No value in r²SCAN+rVV10. It had 2 of its 24 columns turn over."}, {"member": "Zn", "r²SCAN+rVV10": 18.3, "r²SCAN": 16.3, "PBEsol": 22.0, "LDA": 24.3, "HSE06": 17.9}, {"member": "Be", "r²SCAN+rVV10": 11.5, "PBEsol": 20.2, "LDA": 22.5, "HSE06": 0.2}], "agreement": {"margin": 0.15, "all methods": {"on_each_member's_sign": {"agree": 3, "disagree": 0}, "on_each_pair's_order": {"agree": 3, "disagree": 0}}, "PBEsol against r²SCAN+rVV10": {"on_each_member's_sign": {"agree": 3, "disagree": 0}, "on_each_pair's_order": {"agree": 3, "disagree": 0}, "mean_difference": 5.13, "mean_absolute_difference_as_percent_of_the_mean_size": 29.3, "mean_absolute_difference_in_changes_between_members_as_percent_of_their_mean_size": 50.9}, "LDA against r²SCAN+rVV10": {"on_each_member's_sign": {"agree": 3, "disagree": 0}, "on_each_pair's_order": {"agree": 3, "disagree": 0}, "mean_difference": 7.17, "mean_absolute_difference_as_percent_of_the_mean_size": 41.0, "mean_absolute_difference_in_changes_between_members_as_percent_of_their_mean_size": 58.0}, "HSE06 against r²SCAN+rVV10": {"on_each_member's_sign": {"agree": 3, "disagree": 0}, "on_each_pair's_order": {"agree": 3, "disagree": 0}, "mean_difference": -3.77, "mean_absolute_difference_as_percent_of_the_mean_size": 23.0, "mean_absolute_difference_in_changes_between_members_as_percent_of_their_mean_size": 104.5}, "r²SCAN against r²SCAN+rVV10": {"on_each_member's_sign": {"agree": 2, "disagree": 0}, "on_each_pair's_order": {"agree": 1, "disagree": 0}, "mean_difference": -1.6, "mean_absolute_difference_as_percent_of_the_mean_size": 7.8, "mean_absolute_difference_in_changes_between_members_as_percent_of_their_mean_size": 18.2}}}, {"quantity": "the wurtzite phase's C33, in GPa", "methods_and_checks": ["DFT, for one domain at 0 K, from structures that the learned potential PET-MAD proposed. Each functional has its own relaxations. Against measurements, the stiffness of stress-free cells in r²SCAN+rVV10 had errors of −16 to +14% (19 values) in AlN and its alloys."], "members": [{"member": "Mg", "r²SCAN+rVV10": 183.0, "r²SCAN": 186.0, "PBEsol": 161.0, "LDA": 165.0, "HSE06": 182.0}, {"member": "Ca", "note": "No value in r²SCAN+rVV10. It had 2 of its 24 columns turn over."}, {"member": "Zn", "r²SCAN+rVV10": 200.0, "r²SCAN": 206.0, "PBEsol": 174.0, "LDA": 176.0, "HSE06": 203.0}, {"member": "Be", "r²SCAN+rVV10": 192.0, "PBEsol": 177.0, "LDA": 180.0, "HSE06": 121.0}], "agreement": {"margin": 1.5, "all methods": {"on_each_member's_sign": {"agree": 3, "disagree": 0}, "on_each_pair's_order": {"agree": 1, "disagree": 2}}, "PBEsol against r²SCAN+rVV10": {"on_each_member's_sign": {"agree": 3, "disagree": 0}, "on_each_pair's_order": {"agree": 2, "disagree": 1}, "mean_difference": -21.0, "mean_absolute_difference_as_percent_of_the_mean_size": 11.0, "mean_absolute_difference_in_changes_between_members_as_percent_of_their_mean_size": 64.7}, "LDA against r²SCAN+rVV10": {"on_each_member's_sign": {"agree": 3, "disagree": 0}, "on_each_pair's_order": {"agree": 2, "disagree": 1}, "mean_difference": -18.0, "mean_absolute_difference_as_percent_of_the_mean_size": 9.4, "mean_absolute_difference_in_changes_between_members_as_percent_of_their_mean_size": 70.6}, "HSE06 against r²SCAN+rVV10": {"on_each_member's_sign": {"agree": 3, "disagree": 0}, "on_each_pair's_order": {"agree": 2, "disagree": 1}, "mean_difference": -23.0, "mean_absolute_difference_as_percent_of_the_mean_size": 13.0, "mean_absolute_difference_in_changes_between_members_as_percent_of_their_mean_size": 435.3}, "r²SCAN against r²SCAN+rVV10": {"on_each_member's_sign": {"agree": 2, "disagree": 0}, "on_each_pair's_order": {"agree": 1, "disagree": 0}, "mean_difference": 4.5, "mean_absolute_difference_as_percent_of_the_mean_size": 2.3, "mean_absolute_difference_in_changes_between_members_as_percent_of_their_mean_size": 17.6}}}]}